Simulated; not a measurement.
{"formula": "Ti3FeCu2Al3", "space_group": "P-62m", "property": "plasma frequency and Fermi velocity", "method": {"name": "r²SCAN", "program": "The DFT code and BoltzTraP2 26.3.1", "known_error": "In our tests on 28 metals, its plasma frequencies missed the measured ones by 13% in the median and were mostly too high, most of all in the magnets Fe and FeSn, at 1.7 and 2.6 times the measured."}, "notes": ["BoltzTraP2 interpolated the bands from 144 irreducible k-points. The sums over the Fermi surface are at 300 K, without spin–orbit coupling. The plasma frequency is Drude's, unscreened. All electrons are taken to have one mean free path λ, which isn't calculated. Correlations that make electrons heavier are left out.", "The remaining notes are on the crystal's structure and ground state.", "r²SCAN puts the magnetic metals Cr, Fe and Co too low in energy beside many of their compounds, so one that has been made can seem unstable, most of all where that element is among its competing phases."], "structure": {"cell": {"a": 7.155, "c": 2.923}, "sites": [["Ti", "3f", 0.2635, 0, 0], ["Fe", "1b", 0, 0, 0.5], ["Cu", "2c", "1/3", "2/3", 0], ["Al", "3g", 0.6097, 0, 0.5]], "relaxed_in": "r²SCAN", "starting_structure": "a calculated one from the Alexandria database"}, "values": {"plasma_frequency_eV": 2.78, "rms_fermi_velocity_1e5_m_per_s": 2.79, "resistivity_times_mean_free_path_1e-16_ohm_m2": 19.4, "lowest_plasma_frequency_eV": 2.49, "highest_plasma_frequency_eV": 3.3, "resistivity_times_mean_free_path_along_best_axis_1e-16_ohm_m2": 15.7, "resistivity_times_mean_free_path_along_worst_axis_1e-16_ohm_m2": 21.9}, "ground_state": {"method": "r²SCAN", "program": "dft", "energy_above_hull_meV_per_atom": 104, "magnetic_order": "none"}, "notes_on_the_results": {"notes": ["The plasma frequency is 2.49 eV in the ab plane and 3.30 along c, with a root mean square of 2.78. On their own k-mesh, these sums have 0.55 states per eV and atom at the Fermi level.", "The resistivity times λ is 21.9 × 10⁻¹⁶ Ω m² in the ab plane and 15.7 along c, with a harmonic mean of 19.4."]}, "run_times": {"this_property": ["r²SCAN single point with band energies, 2 runs (9 atoms, 504 k-points): 21 s (bands at 72 k-points) and 26 s (bands at 144 k-points) on 4 vCPUs (AMD EPYC).", "r²SCAN single point with band energies (9 atoms, 504 k-points, bands at 320 k-points): 8 s on 16 vCPUs (AMD EPYC).", "BoltzTraP2, band interpolation and Boltzmann transport, 2 runs (9 atoms, 4 bands): 3 s (72 irreducible k-points) and 3 s (144 irreducible k-points) on 4 vCPUs (AMD EPYC).", "Together these used 5.7 vCPU-minutes."]}}